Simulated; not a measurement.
{"material": "ZrO2 with Sc on 6.25% of the cation sites and compensating vacancies on 1.56% of the O sites, as a (111) film at 0% biaxial strain", "series": ["Fluorite oxides with 2 Sc on cation sites and 1 anion vacancy, in a cell of 32 formula units, as a (111) film at 0% strain: the host changes", "ZrO2 with 2 X on cation sites and 1 anion vacancy, in a cell of 32 formula units, as a (111) film at 0% strain: the element X changes", "ZrO2 with 2n Sc on cation sites and n anion vacancies, in a cell of 32 formula units, as a (111) film at 0% strain: the number n changes", "ZrO2 with 2 Sc on cation sites and 1 anion vacancy, in a cell of 32 formula units, as a (111) film: the strain changes"], "method": "Plane-wave PAW DFT in our DFT code, with static nuclei, in a neutral periodic cell of 32 formula units, Zr30Sc2O63. Structures were searched with the learned potential PET-MAD, which also proposed the steps, and relaxed on r²SCAN+rVV10's forces at the k-point (¼, ¼, ¼). Values in r²SCAN, PBEsol and LDA are each relaxed again in that functional, on its own lattice, and HSE06's are single points on the r²SCAN+rVV10 structures. Energies, gaps and charges are taken on four k-points that include Γ, after a search for lower electronic states, which also tries spin in the main method, and in the others if the gap is narrow. A gap is between the last filled and the first empty level there, a defect's included. The smooth cutoff is centred at 570 eV, or 510 eV in HSE06. The film is a bulk cell with no surfaces, whose plane is held at this strain from the same composition's stress-free polar phase (positive is tensile). It can stretch and shear out of that plane. The polar phase's long axis is a, its polar and spacer layers alternate along b, and its polar axis is c. Space groups are those of the pure oxides. Each phase was tested for a plateau by relaxing its atoms further, towards 0.001 eV/Å, and then its cell if they moved, and any fall of over 0.5 meV per formula unit was kept. The cations are in one fixed quasi-random arrangement. Coordinations are Hoppe's effective ones, with their weighted bond lengths. PET-MAD tried each compensating vacancy or guest anion on each site in turn, separately in each stress-free phase. The search for the tetragonal phase leans against forms in which Hf and Zr lose their eighth bond, and of two searches for a sevenfold phase, one that keeps it whole is preferred to one that half collapses. Each rival phase is clamped to the same plane, in the lowest of the orientations that fit it best. The polar phase has the film's named orientation, and is listed again in its own lowest one, which is the fair match for its rivals. Lattices are in the first one's axes. The orientations that are tried follow the pure phase's shape and symmetry, so with dopants or vacancies an untried one can lie lower. The other methods keep the main one's orientations, which needn't be their lowest, as the functionals differ in how far they favour a denser one. A phase that wasn't found may last in an orientation that fits less well. Two cells' levels are lined up by the mean electrostatic potential at their O atoms. There is no vibrational, surface or interface energy.", "known_errors": ["The checks against measurements give mean differences, for r²SCAN+rVV10 unless another method is named. Our marks were set beforehand. A value's is in brackets, and changes between compositions or stresses have to be within 50% of their size, with 80% going the right way.", "The polar phase's lattice constants, against measured ones of HfO2 with Ce, Y or Zr and of ZrO2: 0.6% off on 16 values (mark 1%). This met our marks.", "The HSE06 gap, against a film of Hf0.5Zr0.5O2: 6% too high on 1 value (mark 10%). This met our marks.", "The tetragonal phase's energy over the monoclinic's at 0 K, against the heats of that change in hot HfO2 and ZrO2: 28% too high on 2 values (mark 30%); the change is 98% off. This missed our marks.", "Whether the dopants with which one lab found a high remanent polarisation (Y, La, Sr, Ba, Nd, Sm and Er) favour polar over monoclinic HfO2, at 6.25%, more than those with a low one (Al, Ga, In, Mg, Co and Ni): 42 of 42 pairs go the right way. This met our marks. The order within either group wasn't tested.", "Which way HfO2's phases move with more Y, Sr, Ba, Mg or Ce, against experiment: 5 of 6 go the right way. This met our marks. The wrong one is Mg's.", "Other dopants weren't checked, nor the effects of vacancies or strain.", "VASP's r²SCAN+rVV10 differs by 6% on 23 energies (of 36 meV per formula unit on average).", "In undoped crystals, on 33 energies (of 47 meV per formula unit on average), the differences from the RPA are 6% for r²SCAN+rVV10, 33% for r²SCAN, 13% for PBEsol, 35% for LDA and 50% for HSE06.", "A doped cell's stress-free phases are searched twice, the second time harder. So a lower form may remain.", "Another quasi-random arrangement of the dopants changed 84 energies between phases by 24% on average, and 28 meV per formula unit at most."], "doubts": ["Some of these results are doubtful; see the notes after them."], "energy_over_the_polar_phase_meV_per_formula_unit": {"monoclinic (P2₁/c)": {"r²SCAN+rVV10": 41.4, "r²SCAN": 25.3, "PBEsol": 33.8, "HSE06": 16.7, "methods_agree_on_the_sign": "yes among these, but there is no value in LDA"}, "antipolar orthorhombic (Pbca)": {"r²SCAN+rVV10": -10.1, "r²SCAN": -6.6, "PBEsol": -7.8, "LDA": -9.6, "HSE06": -4.0, "methods_agree_on_the_sign": "yes"}, "tetragonal (P4₂/nmc)": {"r²SCAN+rVV10": 11.1, "r²SCAN": 16.7, "PBEsol": 11.5, "LDA": -5.6, "HSE06": 18.3, "methods_agree_on_the_sign": "no"}, "best-oriented polar": {"r²SCAN+rVV10": -0.2, "r²SCAN": -0.3, "PBEsol": -0.3, "LDA": -0.3, "HSE06": -0.3, "methods_agree_on_the_sign": "too close to tell"}}, "lowest_of_these": {"r²SCAN+rVV10": "antipolar", "r²SCAN": "antipolar", "PBEsol": "antipolar", "LDA": "antipolar", "HSE06": "antipolar"}, "changes": {"from": "ZrO2 with Sc on 6.25% of the cation sites and compensating vacancies on 1.56% of the O sites, stress-free", "the monoclinic (P2₁/c) phase's energy over that of the polar phase in the film's named orientation, in meV per formula unit": {"r²SCAN+rVV10": 76.6, "r²SCAN": 76.1, "PBEsol": 86.1, "HSE06": 80.5, "methods_agree_on_the_sign": "yes among these, but there is no value in LDA"}, "the antipolar orthorhombic (Pbca) phase's energy over that of the polar phase in the film's named orientation, in meV per formula unit": {"r²SCAN+rVV10": 0.0, "r²SCAN": 0.0, "PBEsol": 0.0, "LDA": 0.0, "HSE06": 0.1, "methods_agree_on_the_sign": "too close to tell"}, "the tetragonal (P4₂/nmc) phase's energy over that of the polar phase in the film's named orientation, in meV per formula unit": {"r²SCAN+rVV10": 1.4, "r²SCAN": 0.9, "PBEsol": 1.5, "LDA": 3.3, "HSE06": 1.5, "methods_agree_on_the_sign": "too close to tell"}, "the polar phase's gap, in eV": {"r²SCAN+rVV10": 0.0, "r²SCAN": 0.01, "PBEsol": 0.0, "LDA": 0.0, "HSE06": 0.0, "methods_agree_on_the_sign": "too close to tell"}, "the polar phase's last filled and first empty levels, in eV": {"HSE06": [0.0, 0.0]}}, "phases": {"polar orthorhombic (Pca2₁)": {"search": "PET-MAD relaxed 17 starts, of which 17 kept this phase, and r²SCAN+rVV10 refined 1.", "r²SCAN+rVV10": {"a_b_c_A": [5.257, 5.055, 5.101], "volume_per_cation_site_A3": 33.9, "by_element": {"Sc": {"coordination": 6.2, "bond_A": 2.139, "bader_charge_e": 2.12}, "Zr": {"coordination": 6.7, "bond_A": 2.143, "bader_charge_e": 2.69}, "O": {"coordination": 3.4, "bond_A": 2.142, "bader_charge_e": -1.35}}, "mean_anion_shifts_from_fluorite_A": {"tetragonal_along_a": 0.343, "polar_along_c": 0.271, "antipolar_along_c": 0.266}, "mean_stress_in_the_plane_GPa": 0.0, "rms_shift_from_the_pure_phase_A": 0.08}, "r²SCAN": {"a_b_c_A": [5.272, 5.066, 5.115]}, "PBEsol": {"a_b_c_A": [5.243, 5.045, 5.089]}, "LDA": {"a_b_c_A": [5.199, 5.01, 5.049]}, "gap_eV": {"r²SCAN+rVV10": 3.79, "r²SCAN": 3.87, "PBEsol": 3.41, "LDA": 3.37, "HSE06": 4.92}, "lowest_sites_found": [{"what": "anion vacancy", "bonded_sites": ["Sc", "Zr", "Zr"], "nearest_dopant_A": 2.0}]}, "monoclinic (P2₁/c)": {"search": "PET-MAD relaxed 18 starts, of which 18 kept this phase, and r²SCAN+rVV10 refined 2.", "r²SCAN+rVV10": {"a_b_c_A": [5.092, 5.182, 5.382], "angles_deg": [85.6, 88.7, 90.5], "volume_per_cation_site_A3": 35.38, "by_element": {"Sc": {"coordination": 5.8, "bond_A": 2.119, "bader_charge_e": 2.12}, "Zr": {"coordination": 6.2, "bond_A": 2.13, "bader_charge_e": 2.69}, "O": {"coordination": 3.2, "bond_A": 2.132, "bader_charge_e": -1.35}}, "mean_stress_in_the_plane_GPa": 3.3}, "r²SCAN": {"a_b_c_A": [5.104, 5.202, 5.418], "angles_deg": [85.3, 88.5, 90.5]}, "PBEsol": {"a_b_c_A": [5.083, 5.179, 5.383], "angles_deg": [85.4, 88.5, 90.4]}, "gap_eV": {"r²SCAN+rVV10": 4.08, "r²SCAN": 4.17, "PBEsol": 3.74, "HSE06": 5.23}, "last_filled_and_first_empty_levels'_shifts_from_the_polar_phase_eV": {"HSE06": [-0.17, 0.13]}, "lowest_sites_found": [{"what": "anion vacancy", "bonded_sites": ["Sc", "Zr", "Zr"], "nearest_dopant_A": 2.0}]}, "antipolar orthorhombic (Pbca)": {"search": "PET-MAD relaxed 21 starts, of which 21 kept this phase, and r²SCAN+rVV10 refined 2.", "r²SCAN+rVV10": {"a_b_c_A": [5.251, 5.036, 5.104], "angles_deg": [90.1, 90.0, 90.4], "volume_per_cation_site_A3": 33.74, "by_element": {"Sc": {"coordination": 6.3, "bond_A": 2.145, "bader_charge_e": 2.12}, "Zr": {"coordination": 6.8, "bond_A": 2.147, "bader_charge_e": 2.69}, "O": {"coordination": 3.4, "bond_A": 2.145, "bader_charge_e": -1.35}}, "mean_stress_in_the_plane_GPa": 0.7}, "r²SCAN": {"a_b_c_A": [5.262, 5.049, 5.118], "angles_deg": [90.1, 90.0, 90.4]}, "PBEsol": {"a_b_c_A": [5.238, 5.026, 5.091], "angles_deg": [90.2, 90.0, 90.4]}, "LDA": {"a_b_c_A": [5.197, 4.99, 5.051], "angles_deg": [90.2, 89.9, 90.3]}, "gap_eV": {"r²SCAN+rVV10": 3.85, "r²SCAN": 3.93, "PBEsol": 3.47, "LDA": 3.44, "HSE06": 4.99}, "last_filled_and_first_empty_levels'_shifts_from_the_polar_phase_eV": {"HSE06": [-0.11, -0.04]}, "lowest_sites_found": [{"what": "anion vacancy", "bonded_sites": ["Sc", "Zr", "Zr"], "nearest_dopant_A": 2.0}]}, "tetragonal (P4₂/nmc)": {"search": "PET-MAD relaxed 19 starts, of which 19 kept this phase, and r²SCAN+rVV10 refined 3.", "r²SCAN+rVV10": {"a_b_c_A": [5.189, 5.081, 5.085], "angles_deg": [89.9, 90.9, 90.6], "volume_per_cation_site_A3": 33.51, "by_element": {"Sc": {"coordination": 6.0, "bond_A": 2.139, "bader_charge_e": 2.12}, "Zr": {"coordination": 6.7, "bond_A": 2.157, "bader_charge_e": 2.69}, "O": {"coordination": 3.4, "bond_A": 2.156, "bader_charge_e": -1.35}}, "mean_stress_in_the_plane_GPa": 0.8, "rms_shift_from_the_pure_phase_A": 0.1, "share_of_Hf_and_Zr_with_eight_bonds_of_those_that_vacancies_allow": 1}, "r²SCAN": {"a_b_c_A": [5.209, 5.092, 5.096], "angles_deg": [89.9, 90.9, 90.5]}, "PBEsol": {"a_b_c_A": [5.168, 5.069, 5.073], "angles_deg": [89.9, 91.0, 90.7]}, "LDA": {"a_b_c_A": [5.111, 5.032, 5.036], "angles_deg": [89.9, 91.1, 90.8]}, "gap_eV": {"r²SCAN+rVV10": 4.45, "r²SCAN": 4.47, "PBEsol": 3.94, "LDA": 3.89, "HSE06": 5.58}, "last_filled_and_first_empty_levels'_shifts_from_the_polar_phase_eV": {"HSE06": [-0.15, 0.5]}, "lowest_sites_found": [{"what": "anion vacancy", "bonded_sites": ["Sc", "Zr", "Zr", "Zr"], "nearest_dopant_A": 2.1}]}, "best-oriented polar": {"search": "PET-MAD relaxed 21 starts, of which 21 kept this phase, and r²SCAN+rVV10 refined 2.", "r²SCAN+rVV10": {"a_b_c_A": [5.258, 5.093, 5.065], "angles_deg": [90.0, 90.3, 89.7], "volume_per_cation_site_A3": 33.9, "by_element": {"Sc": {"coordination": 6.2, "bond_A": 2.138, "bader_charge_e": 2.12}, "Zr": {"coordination": 6.7, "bond_A": 2.143, "bader_charge_e": 2.69}, "O": {"coordination": 3.4, "bond_A": 2.142, "bader_charge_e": -1.35}}, "mean_stress_in_the_plane_GPa": 0.1}, "r²SCAN": {"a_b_c_A": [5.274, 5.106, 5.076], "angles_deg": [90.0, 90.4, 89.6]}, "PBEsol": {"a_b_c_A": [5.244, 5.081, 5.053], "angles_deg": [90.0, 90.3, 89.7]}, "LDA": {"a_b_c_A": [5.199, 5.043, 5.017], "angles_deg": [90.0, 90.3, 89.7]}, "gap_eV": {"r²SCAN+rVV10": 3.8, "r²SCAN": 3.87, "PBEsol": 3.41, "LDA": 3.38, "HSE06": 4.93}, "last_filled_and_first_empty_levels'_shifts_from_the_polar_phase_eV": {"HSE06": [0.0, 0.0]}}, "non-polar orthorhombic (Pbcn)": {"not_found": "It wasn't found without stress, so it wasn't tried as a film."}}, "r²SCAN+rVV10_structure_of_the_polar_phase": {"cell_A": [[10.515, -0.009, 0.015], [-0.006, 10.111, 0.015], [-0.006, -0.009, 10.202]], "fractional_positions": {"Sc": "0.0157 0.0053 0.0027; 0.2237 0.5293 0.2610", "Zr": "0.0162 0.0093 0.4969; 0.9868 0.2423 0.2453; 0.9838 0.2399 0.7498; 0.0185 0.5078 0.0023; 0.0153 0.5078 0.5014; 0.9834 0.7443 0.2480; 0.9839 0.7426 0.7531; 0.2337 0.0114 0.2494; 0.2314 0.0050 0.7473; 0.2566 0.2324 0.9832; 0.2645 0.2432 0.4994; 0.2344 0.5081 0.7482; 0.2632 0.7422 0.9989; 0.2651 0.7435 0.5017; 0.5146 0.0080 0.0041; 0.5157 0.0046 0.5033; 0.5019 0.2356 0.2602; 0.4861 0.2409 0.7507; 0.5122 0.5087 0.9980; 0.5130 0.5104 0.4974; 0.4822 0.7398 0.2484; 0.4851 0.7407 0.7507; 0.7404 0.0059 0.2499; 0.7353 0.0083 0.7524; 0.7677 0.2403 0.9991; 0.7687 0.2418 0.5008; 0.7333 0.5101 0.2487; 0.7342 0.5082 0.7497; 0.7670 0.7408 0.9974; 0.7662 0.7413 0.5007", "O": "0.1382 0.1462 0.1230; 0.1180 0.1476 0.3731; 0.1334 0.1434 0.6229; 0.1165 0.1423 0.8704; 0.0875 0.4032 0.1748; 0.1822 0.4117 0.4323; 0.0664 0.4087 0.6797; 0.1839 0.4076 0.9267; 0.1283 0.6523 0.1260; 0.1137 0.6486 0.3776; 0.1347 0.6438 0.6266; 0.1156 0.6404 0.8758; 0.0664 0.9138 0.1870; 0.1861 0.9134 0.4303; 0.0665 0.9074 0.6750; 0.1818 0.9063 0.9251; 0.3829 0.1386 0.1272; 0.3701 0.1068 0.3753; 0.3852 0.1074 0.6254; 0.3655 0.1003 0.8746; 0.4254 0.3468 0.4147; 0.3175 0.3395 0.6787; 0.4267 0.3409 0.9308; 0.3786 0.6016 0.1265; 0.3650 0.6119 0.3770; 0.3843 0.6055 0.6256; 0.3652 0.6071 0.8745; 0.3200 0.8481 0.1742; 0.4342 0.8408 0.4295; 0.3185 0.8400 0.6794; 0.4348 0.8397 0.9315; 0.6398 0.1423 0.1290; 0.6216 0.1397 0.3805; 0.6358 0.1441 0.6284; 0.6129 0.1432 0.8794; 0.5569 0.4070 0.1765; 0.6771 0.4033 0.4227; 0.5660 0.4075 0.6750; 0.6799 0.4072 0.9273; 0.6309 0.6433 0.1247; 0.6147 0.6430 0.3745; 0.6334 0.6424 0.6242; 0.6164 0.6435 0.8744; 0.5639 0.9142 0.1844; 0.6849 0.9085 0.4314; 0.5665 0.9089 0.6812; 0.6804 0.9106 0.9333; 0.8859 0.1073 0.1251; 0.8687 0.1070 0.3748; 0.8848 0.1052 0.6243; 0.8632 0.1093 0.8731; 0.8198 0.3444 0.1780; 0.9325 0.3421 0.4266; 0.8177 0.3418 0.6772; 0.9344 0.3408 0.9301; 0.8829 0.6037 0.1255; 0.8638 0.6051 0.3752; 0.8844 0.6069 0.6264; 0.8656 0.6032 0.8756; 0.8145 0.8374 0.1793; 0.9327 0.8411 0.4297; 0.8152 0.8396 0.6818; 0.9305 0.8392 0.9295"}}, "notes_on_the_results": {"doubts": ["The cell that is listed as the monoclinic phase is strongly distorted, and lies 43% of the way to the tetragonal phase.", "In LDA, the monoclinic phase relaxed to a structure nearer to the tetragonal phase. It ended 0.11 Å rms from the pure tetragonal phase, with 0 atoms over 0.7 Å from its sites, and 8% of the way to the antipolar phase."]}, "run_times": ["one phase's search with PET-MAD, and its r²SCAN+rVV10 relaxations in our DFT code, 10 runs (95 atoms): 505 to 3,113 s each on 4 vCPUs (AMD EPYC).", "tighter r²SCAN+rVV10 relaxations of the phases in our DFT code, 6 runs (95 atoms): 45 to 176 s each on 8 vCPUs (AMD EPYC, Intel Xeon).", "one phase's r²SCAN+rVV10 relaxations in our DFT code as a clamped film, with starts and steps from PET-MAD, 5 runs (95 atoms): 182 to 927 s each on 8 vCPUs (AMD EPYC, Intel Xeon).", "r²SCAN+rVV10 single points in our DFT code, with a search for lower electronic states and Bader charges (95 atoms): 1,480 s on 8 vCPUs (AMD EPYC 9755).", "the phases, bands and saddle relaxed again in r²SCAN, in our DFT code, with steps from PET-MAD (95 atoms): 1,336 s on 8 vCPUs (AMD EPYC).", "tighter r²SCAN relaxations of the phases in our DFT code (95 atoms): 364 s on 8 vCPUs (Intel Xeon).", "r²SCAN single points in our DFT code, with a search for lower electronic states (95 atoms): 546 s on 8 vCPUs (AMD EPYC).", "the phases, bands and saddle relaxed again in PBEsol, in our DFT code, with steps from PET-MAD (95 atoms): 3,174 s on 8 vCPUs (Intel Xeon).", "tighter PBEsol relaxations of the phases in our DFT code (95 atoms): 772 s on 8 vCPUs (Intel Xeon).", "PBEsol single points in our DFT code, with a search for lower electronic states (95 atoms): 368 s on 8 vCPUs (Intel Xeon).", "the phases, bands and saddle relaxed again in LDA, in our DFT code, with steps from PET-MAD (95 atoms): 2,304 s on 8 vCPUs (Intel Xeon).", "tighter LDA relaxations of the phases in our DFT code (95 atoms): 216 s on 8 vCPUs (Intel Xeon).", "LDA single points in our DFT code, with a search for lower electronic states (95 atoms): 342 s on 8 vCPUs (Intel Xeon).", "HSE06 single points in our DFT code, with a search for lower electronic states (95 atoms): 2,249 s on 16 vCPUs (AMD EPYC)."]}